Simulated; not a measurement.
{"formula": "SrPb4S5", "space_group": "Immm", "property": "relaxed structure and formation energy", "method": {"name": "r²SCAN+rVV10", "program": "dft"}, "notes": ["A learned potential took the relaxation's first steps, and DFT finished it. No distortion of lower symmetry was looked for, except any that an order of spins or orbitals brings, so the crystal may be unstable against one.", "The values with spin–orbit coupling rest on a further run, with no atom moved. All the others leave it out. In our tests on four compounds of Pb, formation energies lay 0.12 eV per atom below measured enthalpies on average without the coupling, and 0.03 below with it.", "The hull is built from a list of measured and predicted phases of these elements, in the same method. Most of those were relaxed by a learned potential and then loosely by DFT, which in a few left the potential's cell as it was.", "Without spin–orbit coupling, which lowers free atoms of Tl, Pb, Bi and Po, the cohesive energy is too high.", "A label such as Pb1 counts that element's sites, in the structure's order.", "The formation energy is relative to fcc Sr (ferromagnetic in r²SCAN+rVV10, unlike the real metal; the moments lower that metal by about 8 meV per Sr atom), fcc Pb and orthorhombic S₈.", "Without spin–orbit coupling, the gap in r²SCAN+rVV10 of a compound of Pb, Bi or Po can be far wider than the real one, as it is in PbTe and Bi₂Te₃.", "With spin–orbit coupling a gap in r²SCAN+rVV10 is usually too narrow, so it needn't be nearer the real one than the gap without."], "values": {"formation_energy_eV_per_atom": -1.034, "energy_above_hull_meV_per_atom": 5, "cohesive_energy_eV_per_atom": 4.01, "band_gap_eV": 1.21, "gap_is_direct": true, "least_direct_gap_eV": 1.21, "density_g_per_cm3": 6.76, "volume_Å3_per_atom": 26.47, "magnetic_order": "none", "formation_energy_with_spin_orbit_eV_per_atom": -0.935, "band_gap_with_spin_orbit_eV": 0.63, "least_direct_gap_with_spin_orbit_eV": 0.63, "dimensions_of_bonding": 3, "is_polar": false, "nearest_neighbours_Å": {"Pb–S": 2.97, "Sr–S": 2.98}, "neighbours": {"Sr": "6 S at 2.98 Å [SrS₆ octahedron]", "Pb1": "6 S (4 at 2.98 and 2 at 2.99 Å) [PbS₆ octahedron]", "Pb2": "6 S (2 at 2.97, 2 at 2.98 and 2 at 2.99 Å) [PbS₆ octahedron]", "S1": "2 Sr at 2.98 Å and 4 Pb at 2.99 Å", "S2": "4 Pb (2 at 2.98 and 2 at 2.99 Å) and 2 Sr at 2.98 Å", "S3": "6 Pb (2 at 2.97 and 4 at 2.98 Å)"}, "lowest_mixture_of_other_formulas": [{"formula": "PbS", "space_group": "Fm-3m", "share_of_atoms": 0.6, "formation_energy_eV_per_atom": -0.671, "structure_is_from": "the Materials Project"}, {"formula": "SrPbS2", "space_group": "P4/mmm", "share_of_atoms": 0.4, "formation_energy_eV_per_atom": -1.591, "structure_is_from": "OQMD"}], "energy_above_that_mixture_meV_per_atom": 5}, "structure": {"cell": {"a": 4.215, "b": 5.954, "c": 21.088}, "sites": [["Sr", "2a", 0, 0, 0], ["Pb", "4i", 0, 0, 0.2004], ["Pb", "4i", 0, 0, 0.3996], ["S", "2d", 0.5, 0, 0.5], ["S", "4j", 0.5, 0, 0.1], ["S", "4j", 0.5, 0, 0.3002]], "relaxed_in": "r²SCAN+rVV10", "before_relaxation": {"source": "a calculated one from the Alexandria database", "space_group": "Immm", "cell": {"a": 4.253, "b": 6.006, "c": 21.293}, "sites": [["Sr", "2a", 0, 0, 0], ["Pb", "4i", 0, 0, 0.2004], ["Pb", "4i", 0, 0, 0.3998], ["S", "2d", 0.5, 0, 0.5], ["S", "4j", 0.5, 0, 0.0996], ["S", "4j", 0.5, 0, 0.3002]]}}, "notes_on_the_results": {"notes": ["Through its 6 S, Sr shares edges with 2 Sr and 10 Pb, and corners with 2 Sr (Sr–S–Sr 180°) and 4 Pb. Through its 6 S, Pb1 shares edges with 1 Sr and 11 Pb, and corners with 2 Sr and 4 Pb (Pb–S–Pb 180°). Through its 6 S, Pb2 shares edges with 4 Sr and 8 Pb, and corners with 6 Pb (Pb–S–Pb 180°).", "Another structure of this formula, one from OQMD in space group I4/m, lies 1 meV per atom below the crystal, which counts as a tie, and has nearly the same volume.", "No moments survive from a start with parallel spins.", "The band gap is direct, at a point near k = (0, 0.47, 0). The conduction bands are as low at the zone-boundary point k = (0, 0.5, 0.5), to within 0.01 eV. Here k is in the reciprocal axes of the conventional cell."], "on_the_method": {"known_error": "On compounds with a large volume per atom in our tests, it missed measured formation enthalpies by 0.06 eV per atom and volumes by 1.7% on average. Its competing phases and elements may have used any of our builds. Put on one zero, their energies agreed within 0.13 meV per atom in nine of ten, but about one magnetic run in fifty ended in another state."}}, "run_times": {"relaxation_and_ground_state": ["The learned potential PET-MAD, first guess at the structure, which DFT may not use (10 atoms): 14 s on 4 vCPUs (Intel Xeon).", "r²SCAN+rVV10 single point, 2 runs (10 atoms): 11 s (25 k-points) and 13 s (36 k-points, spin-polarised) on 4 vCPUs (Intel Xeon).", "r²SCAN+rVV10 relaxation (10 atoms, 36 k-points, 5 steps): 18 s on 4 vCPUs (Intel Xeon).", "r²SCAN+rVV10 relaxation (10 atoms, 200 k-points, 3 steps): 15 s on 16 vCPUs (Intel Xeon).", "r²SCAN+rVV10 single point with band energies (10 atoms, 40 k-points, bands at 61 k-points): 7 s on 16 vCPUs (Intel Xeon).", "r²SCAN+rVV10 single point with band energies, 2 runs (10 atoms, 40 k-points): 15 s (bands at 21 k-points) and 18 s (bands at 38 k-points) on 4 vCPUs (Intel Xeon).", "r²SCAN+rVV10+SOC single point with band energies, 2 runs (10 atoms, 25 k-points): 13 s (bands at 11 k-points) and 18 s (with a search for the band edges over many further k-points) on 16 vCPUs (Intel Xeon).", "Together these used 20 vCPU-minutes."]}}